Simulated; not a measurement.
{"step": "MoO2(CH3C(O)CHC(CH2)O)(acac)* → MoO2(acac)* + CH3C(O)CHC(CH2)O*", "abbreviations": {"acac": "acetylacetonate, C5H7O2"}, "face": "Mo(111)", "about": "Part of a network of reactions for the thermal atomic layer deposition of Mo on itself. The slab was cut from the crystal at rev-vdW-DF2's lattice (a = 3.149 Å), and is 9.7 Å thick, with its lowest 50% of atoms held. In rev-vdW-DF2 its surface energy is 8% above that of the lowest face that was tried, (110). In rev-vdW-DF2's tests of this slab with Cl, CO and an adatom, a finer k-mesh than the energies' moved an energy of adsorption by up to 0.03 eV (1.5%), a wider cell (where the site was the same) by 0.010 eV (0.6%), and more held layers by 0.06 eV (3.7%), where the percentages are of those energies' mean size.", "method": "Plane-wave PAW DFT in our DFT code. rev-vdW-DF2 made the structures and vibrations, from starts that learned potentials proposed, and r²SCAN+rVV10, optB88-vdW and RPBE are single points on those structures. optB88-vdW is close kin to rev-vdW-DF2, so their agreement shows little, and RPBE has no dispersion, so it binds large fragments too weakly. A star marks what is adsorbed. Each fragment is alone in its cell on a clean face, where a film that grows is crowded and rough. Energies are electronic, with no zero-point energy unless they say so. The slab is Mo108, with its lowest 54 atoms held, in a cell of 1.55 nm² by 27.5 Å, with a dipole correction. Its k-mesh is 2×2 shifted for structures and 2×2 shifted for energies, which are extrapolated from a Gaussian smearing of 0.2 eV. Each energy had a search for lower electronic states. rev-vdW-DF2's also tested for a magnet, and the other methods have spin only where it found one. Wavenumbers are with the slab held still, so by the reduced mass the stretch of a bond to one of its atoms is too low, by up to about half where that atom is much the lighter. Reactants and products are each at their lowest found, and apart, from runs that aren't among those timed here. Atoms count as bonded within 1.22 times the sum of their covalent radii plus 0.1 Å, and hollows of different stacking aren't told apart.", "search": "The learned potential PET-MAD began 32 scans, and refined the lowest, which it also tried at 24 other places. Another learned potential climbed from 32 copies of the lowest tops. DFT tried 3 of the lowest paths, and a lower one may exist. Moves between sites and conformers are taken to be faster than the step. One calculator jumped between all these structures, which is the likely cause of any warning on its trajectory's energy.", "known_errors": ["Against 15 barriers of small molecules on Ru, Rh, Ir and NiAl, derived from measurements (three are those of functionals that match molecular beams, one of them RPBE), the mean absolute error was 0.41 eV (46% of the mean size) in rev-vdW-DF2, 0.50 (55%) in r²SCAN+rVV10, 0.35 (39%) in optB88-vdW and 0.16 (18%) in RPBE. On average rev-vdW-DF2 put the 7 from the gas 0.56 eV (77%) too low, the 5 splittings on the surface 0.29 eV (31%) too low and the 3 recombinations 0.28 eV (22%) too high. In rev-vdW-DF2, 29 differences between them of over 0.2 eV (0.87 on average) were 58% off, and 86% had the right sign. So rev-vdW-DF2 missed our pass mark (0.2 eV and 25%, with differences under 50% off and 85% right in sign). RPBE met it. Trends between faces are barely tested. No measured case had a halogen, a precursor or a large ligand, or was on Mo or a silicide.", "In all 26 whole reactions that were checked against tabulated enthalpies (of metal halides, carbonyls and RuO₄), all four methods put the way from the gaseous precursor to the film too far uphill, by a mean 1.6 to 1.9 eV a molecule (47% to 57% of the mean size). Their spread doesn't show this error, and how it's shared among the steps is unknown.", "A random 162 steps were searched again on PET-MAD alone, about three times as hard and from another seed. In rev-vdW-DF2 its top was over 0.1 eV lower (about 14% of a typical barrier) in 24, and that much higher in 11. Only 10 of the lower ones were converged saddles that lead to the products, and those were at most 0.5 eV lower.", "As a test of the program alone, VASP made r²SCAN+rVV10 single points on the same structures for 1099 steps of smaller fragments without spin. Its barriers differed from our DFT code's by a mean 0.004 eV (0.6% of their mean size), and by at most 0.03."], "outcome": "The top is a saddle that was converged on DFT's forces, with a negative curvature along its mode. DFT relaxations from its two sides gave the structures before and after it. Those could stop at 0.05 eV/Å, so either may be a shelf and no true minimum.", "top_above_the_reactants_eV": {"rev-vdW-DF2": 0.67, "r²SCAN+rVV10": 0.69, "optB88-vdW": 0.57, "RPBE": 0.38, "range": "0.31 eV, 54% of their mean size (0.12 eV without RPBE)"}, "reaction_energy_eV": {"rev-vdW-DF2": -0.38, "r²SCAN+rVV10": -0.44, "optB88-vdW": -0.46, "RPBE": -0.71, "range": "0.33 eV, 66% of their mean size (0.08 eV without RPBE)", "signs": "agree"}, "rates": {"about": "By transition-state theory, at kT/h over the highest in free energy of the top and the two sides, with no tunnelling, diffusion or count of equivalent paths. Where two fragments meet, a constant is per site, and is to be multiplied by both coverages. The adsorbate's atoms vibrate harmonically on a rigid slab, with imaginary modes and those under 50 cm⁻¹ raised to that, which understates the entropy of what is loosely bound.", "°C": [200, 300, 400], "forward": {"rev-vdW-DF2_zero_point_change_to_the_top_eV": -0.05, "rev-vdW-DF2_prefactor_over_the_top_at_300_°C_per_s": "1.9e+14", "log10_rate_constant_per_s": {"rev-vdW-DF2": [7.6, 8.8, 9.7], "r²SCAN+rVV10": [7.4, 8.7, 9.6], "optB88-vdW": [8.6, 9.7, 10.5], "RPBE": [10.7, 11.4, 11.9], "range": [3.3, 2.7, 2.3], "range_without_RPBE": [1.2, 1.0, 0.9]}}, "backward": {"rev-vdW-DF2_zero_point_change_to_the_top_eV": -0.1, "rev-vdW-DF2_prefactor_over_the_top_at_300_°C_per_s": "3.4e+13", "log10_rate_constant_per_s": {"rev-vdW-DF2": [3.4, 5.2, 6.5], "r²SCAN+rVV10": [2.5, 4.5, 5.9], "optB88-vdW": [3.5, 5.4, 6.6], "RPBE": [3.0, 4.9, 6.2], "range": [1.0, 0.9, 0.7], "range_without_RPBE": [1.0, 0.9, 0.7]}}}, "in_rev-vdW-DF2": {"apart": {"MoO2(CH3C(O)CHC(CH2)O)(acac)*": "Mo to 7 Mo; C to 2 Mo (×2); C to 1 Mo (×6); O to 1 Mo (×3); H to 1 Mo; O to 2 Mo (×3)", "MoO2(acac)*": "Mo to 7 Mo; C to 2 Mo; O to 1 Mo (×2); C to 1 Mo; O to 2 Mo (×2)", "CH3C(O)CHC(CH2)O*": "C to 1 Mo (×3); O to 2 Mo (×2); C to 2 Mo"}, "along_the_path": {"before": {"eV_against_the_top_on_the_structures_mesh": -0.29, "parting_Mo1–O14_Å": 2.34, "bonded": "Mo to 7 Mo; C to 2 Mo (×2); C to 1 Mo (×4); O to 1 Mo (×2); O to 2 Mo (×4); H to 1 Mo"}, "top": {"eV_against_the_top_on_the_structures_mesh": 0.0, "parting_Mo1–O14_Å": 3.24, "bonded": "Mo to 7 Mo; C to 2 Mo (×3); O to 1 Mo (×2); C to 1 Mo (×4); O to 2 Mo (×4); H to 1 Mo"}, "after": {"eV_against_the_top_on_the_structures_mesh": -0.22, "parting_Mo1–O14_Å": 3.57, "bonded": "Mo to 7 Mo; C to 2 Mo (×3); O to 1 Mo (×2); C to 1 Mo (×4); O to 2 Mo (×4); H to 1 Mo"}}, "at_the_top": {"bonds_to_the_slab_Å": {"Mo1–Mo(s)": [2.56, 2.75, 2.82, 2.85, 3.03, 3.08, 3.19], "C2–Mo(s)": [2.31, 2.37], "C5–Mo(s)": [2.43, 2.69], "O6–Mo(s)": [1.98], "C7–Mo(s)": [2.37], "C9–Mo(s)": [2.53], "O14–Mo(s)": [2.21, 2.51], "C19–Mo(s)": [2.42, 2.58], "O20–Mo(s)": [2.16, 2.26], "C23–Mo(s)": [2.45], "C24–Mo(s)": [2.55], "H27–Mo(s)": [2.1], "O28–Mo(s)": [2.1, 2.17], "O29–Mo(s)": [2.01, 2.1], "O30–Mo(s)": [1.9]}, "own_bonds_Å": {"C2–C5": 1.48, "C5–O6": 1.36, "C5–C7": 1.47, "C7–C9": 1.41, "C9–C10": 1.5, "C9–O14": 1.34, "C15–C19": 1.52, "Mo1–O20": 2.17, "C19–O20": 1.45, "C19–C21": 1.45, "C21–C23": 1.42, "C23–C24": 1.51, "C24–H27": 1.15, "C23–O28": 1.38, "Mo1–O29": 2.05, "Mo1–O30": 1.95}, "bader_charge_e": -4.28, "bader_charges_e": {"Mo1": 1.02, "C2": -0.38, "C5": 0.44, "O6": -1.08, "C7": -0.16, "C9": 0.56, "C10": 0.02, "O14": -1.17, "C15": 0.03, "C19": 0.19, "O20": -1.12, "C21": -0.09, "C23": 0.39, "C24": -0.05, "O28": -1.11, "O29": -1.05, "O30": -0.99}, "work_function_eV": {"clean": 4.27, "with_it": 3.77}, "d_band_centre_of_the_bonded_atoms_when_clean_eV": -0.15, "largest_move_of_a_slab_atom_Å": 0.18, "wavenumbers_cm-1": "123i 68 77 85 96 116 126 139 141 142 155 167 184 202 208 223 229 239 243 248 250 281 288 307 310 333 353 356 362 420 423 429 442 464 495 500 503 519 563 600 603 614 627 714 746 760 813 827 877 910 919 958 980 988 991 1008 1021 1031 1102 1119 1172 1192 1215 1254 1286 1333 1343 1348 1351 1364 1402 1406 1407 1412 1425 1450 1511 2440 2834 2894 2934 2935 2936 2961 2981 3002 3025 3032 3046 3056", "structure_Å": "Mo1 0.00 0.00 1.04; C2 2.29 7.38 1.58; H3 3.24 7.74 2.01; H4 1.40 7.89 2.00; C5 2.17 5.91 1.68; O6 3.34 5.23 1.77; C7 0.96 5.35 2.31; H8 0.43 6.03 2.98; C9 0.45 4.04 2.27; C10 -0.60 3.63 3.25; H11 -0.17 2.90 3.95; H12 -1.44 3.12 2.75; H13 -0.97 4.49 3.83; O14 0.87 3.10 1.41; C15 2.93 -2.09 2.77; H16 2.64 -1.62 3.73; H17 3.78 -2.76 2.97; H18 2.10 -2.71 2.41; C19 3.29 -1.03 1.74; O20 2.12 -0.25 1.41; C21 4.52 -0.30 1.97; H22 5.26 -0.85 2.56; C23 4.86 1.06 1.72; C24 5.98 1.71 2.50; H25 6.60 0.98 3.04; H26 5.56 2.45 3.21; H27 6.68 2.38 1.89; O28 3.94 1.98 1.27; O29 -1.28 -1.59 1.21; O30 -1.50 0.96 1.84; Mo(s) 0.01 0.13 -1.51; Mo(s) 2.30 -1.19 -0.63; Mo(s) 0.04 2.74 -0.61; Mo(s) -2.25 -1.19 -0.61; Mo(s) 0.05 -2.57 0.07; Mo(s) -2.25 1.45 0.17; Mo(s) 2.26 1.47 0.11; Mo(s) 2.22 6.57 -0.65; Mo(s) 2.22 9.12 0.07; Mo(s) 0.05 5.32 0.13; Mo(s) 4.43 5.21 0.11; Mo(s) 4.48 -2.34 0.08; Mo(s) 6.68 1.28 0.09; Mo(s) 4.47 2.73 -0.69"}}, "notes": ["Whatever has over nine atoms other than H is in a wider cell than the rest. Each energy is taken against its own cell's clean slab."], "run_times": ["a search for a fragment's poses with the learned potential PET-MAD (138 atoms): 1,839 s on 16 vCPUs (AMD EPYC).", "a search for a step's saddles with the learned potential PET-MAD (138 atoms): 2,624 s on 16 vCPUs (AMD EPYC).", "rev-vdW-DF2 search for a saddle and its ends in our DFT code, with the learned potential PET-MAD choosing the steps, 2 runs (138 atoms): 1,899 to 2,149 s each on 16 vCPUs (AMD EPYC, Intel Xeon).", "rev-vdW-DF2 relaxation of a slab in our DFT code (108 atoms): 110 s on 16 vCPUs (AMD EPYC).", "rev-vdW-DF2 single point on a slab in our DFT code, with a search for lower electronic states, 3 runs (108 to 138 atoms): 54 to 1,606 s each on 16 vCPUs (AMD EPYC).", "r²SCAN+rVV10 single point on a slab in our DFT code, with a search for lower electronic states, 2 runs (108 to 138 atoms): 330 to 840 s each on 16 vCPUs (Intel Xeon).", "optB88-vdW single point on a slab in our DFT code, with a search for lower electronic states, 2 runs (108 to 138 atoms): 64 to 330 s each on 16 vCPUs (AMD EPYC, Intel Xeon).", "RPBE single point on a slab in our DFT code, with a search for lower electronic states, 2 runs (108 to 138 atoms): 70 to 119 s each on 16 vCPUs (AMD EPYC).", "searches for saddles and their ends with a learned potential, and not DFT (138 atoms): 44 s on one shared H100.", "rev-vdW-DF2 force constants of an adsorbate by finite differences in our DFT code, 5 runs (138 atoms): 1,304 to 3,082 s each on 16 vCPUs (AMD EPYC, Intel Xeon)."]}